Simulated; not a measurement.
{"formula": "Sc3AuC2", "space_group": "P6_3/mmc", "property": "electric field gradients and quadrupole couplings", "method": {"name": "r²SCAN", "program": "dft", "known_error": "These runs use's own PAW data, which differ from the ground state's."}, "notes": ["The gradients are for atoms at rest. Vzz is the tensor's principal value of largest size. A coupling is the size of eQVzz/h, for the isotope's tabulated quadrupole moment Q (Stone, IAEA, INDC(NDS)-0833, 2021). A site's number counts its element's sites in the structure's order.", "Spin–orbit coupling is left out, which can move the gradients at and beside Au. In our tests it moved some heavy elements' by next to nothing, and Bi's in Bi₂Se₃ by over half.", "The remaining notes are on the crystal's structure and ground state.", "In an intermetallic compound, boride, carbide or silicide of a transition metal, the gap in r²SCAN can be too wide as well as too narrow."], "structure": {"cell": {"a": 3.382, "c": 18.927}, "sites": [["Sc", "2a", 0, 0, 0], ["Sc", "4f", "1/3", "2/3", 0.1312], ["Au", "2b", 0, 0, 0.25], ["C", "4f", "1/3", "2/3", 0.5762]], "relaxed_in": "r²SCAN", "starting_structure": "a calculated one from the Open Quantum Materials Database"}, "values": {"sites": {"Sc1": {"Vzz_1e21_V_per_m2": -1.37, "asymmetry": 0.0, "isotope": "45Sc", "quadrupole_coupling_size_MHz": 7.3, "highest_NQR_line_MHz": 1.57}, "Sc2": {"Vzz_1e21_V_per_m2": 4.04, "asymmetry": 0.0, "isotope": "45Sc", "quadrupole_coupling_size_MHz": 21.5, "highest_NQR_line_MHz": 4.6}, "Au": {"Vzz_1e21_V_per_m2": 17.5, "asymmetry": 0.0, "Vzz_axis": "along c", "isotope": "197Au", "quadrupole_coupling_size_MHz": 231, "highest_NQR_line_MHz": 116}, "C": {"Vzz_1e21_V_per_m2": 0.82, "asymmetry": 0.0}}}, "ground_state": {"method": "r²SCAN", "program": "dft", "energy_above_hull_meV_per_atom": 8, "magnetic_order": "none"}, "notes_on_the_results": {"notes": ["By Löwdin's projections in the DFT code, Au's d orbitals hold 9.75 electrons, and dxy + dx²−y² − (dxz + dyz)/2 − dz² is +0.04, with z along the axis of Vzz. These counts move charge from anions to cations, so they compare only between sites with like neighbours, and to about 0.03 electron. A positive imbalance makes Vzz more positive, but uneven p orbitals, which aren't counted, often outweigh it.", "The gradient at Au is less sure than the known error says. Those of linear gold(I) were 11 to 38% too small, and those of square-planar gold(III) up to 1.9 mm/s off, most of all where the measured one is near zero."]}, "run_times": {"this_property": ["r²SCAN single point with electric field gradients (12 atoms, 675 k-points): 31 s on 4 vCPUs (Intel Xeon).", "r²SCAN single point (12 atoms, 675 k-points): 21 s on 4 vCPUs (AMD EPYC).", "Together these used 3.5 vCPU-minutes."]}}